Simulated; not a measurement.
{"formula": "Ag3SnP7", "space_group": "P2_1/m", "property": "orbital make-up of the electronic states", "method": {"name": "r²SCAN, with Löwdin's projections of the states", "program": "our DFT code", "known_error": "In our tests on 61 crystals, our DFT code and VASP agreed within 0.05 eV on a centre and 1 point on a share nine times in ten, but another choice of orbitals often changes a share by 10 to 60% of itself, and typically moves a centre by 0.1 eV, or by 0.3 for an early metal's d and 0.7 for a metal's p."}, "notes": ["Our DFT code projects the states on free atoms' orbitals, made orthogonal by Löwdin's method, and our own script averages over energy, so counts and shares are approximate.", "A shell's centre is the mean energy of the middle 80% of its filled states, over all its element's atoms, and its marks are the means around their 10% and 90% points. Its count includes its share of the bonds, so a formally empty shell has one too.", "Energies are from the valence-band top, and states are counted down to −12 eV, or −17 for Sn 5s, Sn 5p and P 3p. A shell may have gaps between its marks, so its centre is a mean and needn't be a level. Weight in a distant band can pull a mark far out, and the centre too.", "The shares of the highest filled and the lowest empty state are means over any states that are degenerate with them. Those within 0.3 eV can differ, since a flatter band nearby can outweigh that state.", "The rest of the states lies in shells that aren't named, such as most elements' outer s, or in no orbital, as between the atoms. At the lowest empty state it is so large that the named shells are a poor description. Most metals' empty p shells aren't projected on, so their neighbours' counts and shares take in part of that weight.", "These states are calculated without spin–orbit coupling, which would split Sn 5p."], "structure": {"cell": {"a": 6.387, "b": 11.139, "c": 6.539, "beta": 108.28}, "sites": [["Ag", "2e", 0.0745, 0.25, 0.3252], ["Ag", "4f", 0.3084, 0.6033, 0.684], ["Sn", "2e", 0.6922, 0.25, 0.9569], ["P", "2e", 0.2695, 0.25, 0.7257], ["P", "4f", 0.1664, 0.081, 0.8412], ["P", "4f", 0.1958, 0.5901, 0.2833], ["P", "4f", 0.2788, 0.0888, 0.195]], "relaxed_in": "r²SCAN", "starting_structure": "a measured one from the Crystallography Open Database"}, "values": {"filled_shells": {"Ag 4d": {"electrons_per_atom": 9.8, "centre_eV": -4.71, "lower_mark_eV": -5.8, "upper_mark_eV": -3.1}, "Sn 5s": {"electrons_per_atom": 1.5, "centre_eV": -7.59, "lower_mark_eV": -11.0, "upper_mark_eV": -2.6}, "Sn 5p": {"electrons_per_atom": 2.5, "centre_eV": -3.86, "lower_mark_eV": -9.4, "upper_mark_eV": -1.0}, "P 3p": {"electrons_per_atom": 3.5, "centre_eV": -4.41, "lower_mark_eV": -9.7, "upper_mark_eV": -1.1}}, "shares_within_0.3_eV_of_the_valence_band_top_percent": {"P 3p": 69, "Ag 4d": 15, "Sn 5p": 3, "the rest": 13}, "shares_within_0.3_eV_of_the_conduction_band_bottom_percent": {"P 3p": 36, "Sn 5p": 12, "Sn 5s": 10, "Ag 4d": 4, "the rest": 37}, "shares_of_the_highest_filled_state_percent": {"P 3p": 71, "Ag 4d": 16, "Sn 5p": 1, "the rest": 13}, "shares_of_the_lowest_empty_state_percent": {"P 3p": 31, "Sn 5s": 13, "Sn 5p": 6, "Ag 4d": 4, "the rest": 46}}, "ground_state": {"method": "r²SCAN", "program": "our DFT code", "energy_above_hull_meV_per_atom": 0, "magnetic_order": "none"}, "notes_on_the_results": {"notes": ["The remaining notes are on the crystal's structure and ground state.", "At its size, the gap in r²SCAN is typically 20 to 40% too narrow, by our tests, and can be under half the real one."]}, "run_times": {"this_property": ["Our DFT code, r²SCAN single point with density of states (22 atoms, 75 k-points, 405-point k-mesh for the density of states): 43 s on 16 vCPUs (AMD EPYC)."]}}